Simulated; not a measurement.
{"formula": "Ba2Pt6GaAl", "space_group": "R-3m", "property": "relaxed structure and formation energy", "method": {"name": "r²SCAN", "program": "our DFT code", "known_error": "On alloys and other crystals with few anions or none in our tests, it missed measured formation enthalpies by 0.05 eV per atom and volumes by 1.5% on average. Its competing phases and elements may have used any of our builds. Put on one zero, their energies agreed within 0.13 meV per atom in nine of ten, but about one magnetic run in fifty ended in another state."}, "notes": ["A learned potential took the relaxation's first steps, and DFT finished it. No distortion of lower symmetry was looked for, except any that an order of spins or orbitals brings, so the crystal may be unstable against one.", "The values with spin–orbit coupling rest on a further run, with no atom moved. All the others leave it out. In our tests on six compounds, our DFT code and VASP differed by 0.01 eV per atom on average in the coupling's effect on the formation energy.", "The hull is built from a list of measured and predicted phases of these elements, in the same method. Most of those were relaxed by a learned potential and then loosely by DFT, which in a few left the potential's cell as it was.", "In our tests the cohesive energies of 22 transition metals missed by 0.4 eV per atom on average, and a compound carries its elements' errors in proportion.", "The states at the Fermi level are averaged over about 0.1 eV.", "The formation energy is relative to bcc Ba, fcc Pt, α-Ga and fcc Al.", "Our list of phases has no other structure of this formula, so none was compared."], "values": {"formation_energy_eV_per_atom": -0.828, "energy_above_hull_meV_per_atom": 76, "cohesive_energy_eV_per_atom": 5.29, "band_gap_eV": 0.0, "states_at_fermi_level_per_eV_per_atom": 0.18, "unenhanced_sommerfeld_coefficient_mJ_per_K2_per_mol_of_atoms": 0.42, "density_g_per_cm3": 11.71, "volume_Å3_per_atom": 21.87, "magnetic_order": "none", "formation_energy_with_spin_orbit_eV_per_atom": -0.788, "band_gap_with_spin_orbit_eV": 0.0, "states_at_fermi_level_with_spin_orbit_per_eV_per_atom": 0.18, "dimensions_of_bonding": 3, "is_polar": false, "nearest_neighbours_Å": {"Pt–Ga": 2.48, "Pt–Al": 2.54, "Ba–Pt": 3.22}, "neighbours": {"Ba": "12 Pt (3 at 3.22, 3 at 3.55 and 6 at 3.68 Å), 1 Ga at 3.38 Å, 3 Al at 3.97 Å and 3 Ba at 4.13 Å", "Pt": "1 Ga at 2.48 Å, 1 Al at 2.54 Å, 4 Pt (2 at 2.69 and 2 at 2.78 Å) and 4 Ba (1 at 3.22, 1 at 3.55 and 2 at 3.68 Å)", "Ga": "6 Pt at 2.48 Å and 2 Ba at 3.38 Å", "Al": "6 Pt at 2.54 Å"}, "lowest_mixture_of_other_formulas": [{"formula": "BaPt2", "space_group": "Fd-3m", "share_of_atoms": 0.45, "formation_energy_eV_per_atom": -0.863, "structure_is_from": "the Materials Project"}, {"formula": "BaPt3Ga2", "space_group": "P6/mmm", "share_of_atoms": 0.3, "formation_energy_eV_per_atom": -0.895, "structure_is_from": "OQMD"}, {"formula": "Pt5Al3", "space_group": "Pbam", "share_of_atoms": 0.2, "formation_energy_eV_per_atom": -0.96, "structure_is_from": "the Materials Project"}, {"formula": "PtAl", "space_group": "P2_13", "share_of_atoms": 0.05, "formation_energy_eV_per_atom": -1.11, "structure_is_from": "the Materials Project"}], "energy_above_that_mixture_meV_per_atom": 76}, "structure": {"cell": {"a": 6.79, "c": 16.43}, "sites": [["Ba", "6c", 0, 0, 0.206], ["Pt", "18h", 0.1321, 0.8679, 0.622], ["Ga", "3a", 0, 0, 0], ["Al", "3b", 0, 0, 0.5]], "relaxed_in": "r²SCAN", "before_relaxation": {"source": "a calculated one from the Alexandria database", "space_group": "R-3m", "cell": {"a": 6.857, "c": 16.55}, "sites": [["Ba", "6c", 0, 0, 0.2058], ["Pt", "18h", 0.132, 0.868, 0.6218], ["Ga", "3a", 0, 0, 0], ["Al", "3b", 0, 0, 0.5]]}}, "notes_on_the_results": {"notes": ["No lower state came from starting with parallel spins.", "It has no gap, as the valence and conduction bands overlap, by at least 0.54 eV.", "With spin–orbit coupling it has no gap, as the valence and conduction bands overlap by at least 0.27 eV. Without it there is none, as they overlap by at least 0.54 eV. The two overlaps come from different k-points, so a change in them needn't all be the coupling's."]}, "run_times": {"relaxation_and_ground_state": ["The learned potential PET-MAD, first guess at the structure, which DFT may not use (10 atoms): 13 s on 4 vCPUs (AMD EPYC).", "Our DFT code, r²SCAN single point, 5 runs (10 atoms): from 14 s (196 k-points, light settings) to 39 s (196 k-points, spin-polarised, light settings) on 4 vCPUs (Intel Xeon), summing to 1.9 min.", "Our DFT code, r²SCAN relaxation, 2 runs (10 atoms): 6 s (6×6×6 k-mesh, 5 steps) and 10 s (432 k-points, 4 steps) on 16 vCPUs (AMD EPYC).", "Our DFT code, r²SCAN single point with band energies, 2 runs (10 atoms, 6×6×6 k-mesh): 10 s (bands at 111 k-points) and 22 s (bands at 361 k-points) on 16 vCPUs (AMD EPYC).", "Our DFT code, r²SCAN single point with band energies (10 atoms, 6×6×6 k-mesh, bands at 21 k-points): 21 s on 4 vCPUs (Intel Xeon).", "Our DFT code, r²SCAN single point with density of states (10 atoms, 108 k-points, 864-point k-mesh for the density of states): 17 s on 16 vCPUs (Intel Xeon).", "Our DFT code, r²SCAN+SOC single point with density of states (10 atoms, 108 k-points, 864-point k-mesh for the density of states): 17 s on 16 vCPUs (AMD EPYC).", "Our DFT code, r²SCAN+SOC single point with band energies (10 atoms, 108 k-points, bands at 10 k-points): 16 s on 16 vCPUs (AMD EPYC).", "Together these used 36 vCPU-minutes."]}}